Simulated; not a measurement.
{"formula": "Yb2PI", "space_group": "R-3m", "property": "band gap", "method": {"name": "HSE06, without phonons or spin–orbit coupling, but for the values that name the coupling", "program": "dft", "known_error": "In our tests on two compounds of divalent ytterbium, HSE06's gap without spin–orbit coupling was 0.3 and 0.85 eV narrower than the measured one."}, "notes": ["The change that spin–orbit coupling makes to the gap is from HSE06 made self-consistent with it.", "HSE06 puts ytterbium's filled 4f levels too high, so a gap that starts from them is too narrow, and far too narrow with the coupling.", "Coordinates of k are in the reciprocal axes of the conventional cell.", "The remaining notes are on the crystal's structure and ground state.", "r²SCAN binds trivalent Yb too weakly, by about 0.6 eV for each Yb atom beyond its usual error, and divalent YbCl₂ by 0.4, in our tests against measurement."], "caution": "The crystal's structure or ground state is in some doubt; see the notes after the results.", "values": {"band_gap_eV": 0.89, "gap_type": "indirect", "valence_top_at": "Γ", "conduction_bottom_at": "zone-boundary point k = (0, 0.5, 1)", "least_direct_gap_eV": 1.1, "least_direct_gap_at": "zone-boundary point k = (0, 0.5, 1)", "band_gap_with_spin_orbit_eV": 0.46, "least_direct_gap_with_spin_orbit_eV": 0.6}, "structure": {"cell": {"a": 4.164, "c": 21.485}, "sites": [["Yb", "6c", 0, 0, 0.2677], ["P", "3a", 0, 0, 0], ["I", "3b", 0, 0, 0.5]], "relaxed_in": "r²SCAN+rVV10", "starting_structure": "a calculated one from the Alexandria database"}, "ground_state": {"method": "r²SCAN+rVV10", "program": "dft", "energy_above_hull_meV_per_atom": 0, "band_gap_eV": 0.0, "band_gap_with_spin_orbit_eV": 0.0, "magnetic_order": "none"}, "notes_on_the_results": {"notes": ["The structure was relaxed as a metal's, since r²SCAN+rVV10 leaves it no gap.", "The remaining notes are on the crystal's structure and ground state.", "r²SCAN puts ytterbium's filled 4f states too high, which often closes a gap. In that functional the crystal's electrons nearly fill whole bands, so the real one may well be a semiconductor.", "Spin–orbit coupling takes the ground state's density of states at the Fermi level from 0.68 to 3.54 per eV per atom. So large a change may come from a sharp peak, and is then unreliable."]}, "run_times": {"this_property": ["HSE06 single point with band energies (4 atoms, 196 k-points, bands at 4 k-points): 41 s on 16 vCPUs (AMD EPYC).", "r²SCAN+SOC single point with band energies (4 atoms, 256 k-points, with a search for the band edges over many further k-points): 5 s on 16 vCPUs (AMD EPYC).", "HSE06+SOC single point with band energies, 2 runs (4 atoms, 196 k-points): 5.6 min (bands at 2 k-points) and 8.2 min (bands at 5 k-points) on 16 vCPUs (Intel Xeon).", "r²SCAN single point, 2 runs (4 atoms): 3 s (108 k-points) and 10 s (2,048 k-points) on 4 vCPUs (AMD EPYC).", "r²SCAN single point with band energies (4 atoms, 500 k-points, bands at 213 k-points): 7 s on 4 vCPUs (AMD EPYC).", "Together these used 3.9 vCPU-hours."]}}